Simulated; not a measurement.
{"formula": "Sr2YCu2AlO7", "space_group": "Ima2", "property": "lattice thermal conductivity", "of": {"temperature_K": 600}, "method": {"name": "the phonons' Boltzmann equation with three-phonon, four-phonon and isotope scattering but none by spins, and wave-like tunnelling between branches, on forces from r²SCAN", "program": "The DFT code, phono3py 4.13 and FourPhonon 1.3, with our own scripts for the force constants", "known_error": "In our test of r²SCAN near 300 K on 7 crystals with such strongly damped phonons, it was typically a factor of 1.4 from the measured value, and mostly too low. None of those was a metal or a magnet, or held hydrogen."}, "notes": ["The crystal is taken as perfectly ordered, and any mixing of its elements on one kind of site, as in a solid solution, would usually lower the conductivity, and greatly if their masses differ widely.", "The conductivity is a mean over directions, for the perfect lattice as it is at 0 K, whether or not that survives to this temperature.", "The force constants were fitted to the forces in 70 randomly displaced supercells, with Born charges found by perturbation theory with PBEsol+U, on the crystal as relaxed in that, with a U of 7 eV on Cu.", "The forces are those of the antiferromagnetic state that was calculated, at 0 K. Heat that the spins carry is left out, and so is their scattering of phonons. That scattering would lower the lattice's part, above all where the spins are disordered. In our test at 300 K, MnF₂, MnO and MnTe, and NiO and Fe₂O₃ with a U, came out at 0.7 to 1.4 times their measured conductivities, but Cr₂O₃ at 3.4 times.", "The strongest bonds set the cubic forces' share, which says little of a loosely held atom.", "The carriers' medians are weighted by the heat that each mode carries, and that of the free path needn't be the product of the other two. These medians follow whichever modes still carry the heat, so more scattering can raise them.", "The carriers' speed along a direction is only its part that way, and the figures that name no direction are of the mean.", "Branches are counted from the lowest at each wavevector.", "The phonons' mesh has 294 wavevectors, and a listed mode's share of the heat is that of all its equivalent wavevectors together. The modes nearest Γ also stand for the longer waves that the mesh misses, so their shares, and those of the lowest frequencies, depend on the mesh. The four-phonon rates are sampled at random, so the lifetime and share of a mode that is scattered mostly that way can be far off.", "Tunnelling between branches is in the conductivity, and is left out of the shares of the heat and of the medians.", "The heat capacity and the diffusivity too are the vibrations' alone.", "Wavevectors q are in the reciprocal axes of the conventional cell. After ≡ comes the shortest equivalent one.", "The remaining notes are on the crystal's structure and ground state.", "A non-collinear magnetic order, of which none was calculated, may be lower.", "r²SCAN can choose the wrong magnetic order, or give one to a crystal that really has none."], "caution": "Some of these results are doubtful; see the notes after them.", "values": {"conductivity_W_per_m_K": 1.8, "conductivity_by_axis_W_per_m_K": {"a": 1.2, "b": 1.9, "c": 2.4}, "isotopically_pure_conductivity_W_per_m_K": 1.8, "conductivity_in_100_nm_grains_W_per_m_K": 1.7, "conductivity_by_axis_within_one_100_nm_grain_W_per_m_K": {"a": 1.1, "b": 1.8, "c": 2.3}, "frequency_below_which_heat_is_carried_in_100_nm_grains_cm-1": {"50%": 91, "90%": 534}, "percent_of_heat_by_the_lowest_three_branches_in_100_nm_grains": 44, "lattice_thermal_diffusivity_mm2_per_s": 0.6, "isochoric_heat_capacity_MJ_per_m3_K": 3.05, "heat_carriers": {"median_free_path_nm": 2.5, "median_speed_km_per_s": 2.8, "median_lifetime_ps": 1.2, "percent_of_heat_capacity_that_carries_half_the_heat": 1.7}, "heat_carriers_along_the_best_direction": {"median_speed_km_per_s": 2.2, "median_lifetime_ps": 0.71, "percent_of_heat_capacity_that_carries_half_the_heat": 2.2}, "heat_carriers_along_the_worst_direction": {"median_speed_km_per_s": 2.8, "median_lifetime_ps": 5.5, "percent_of_heat_capacity_that_carries_half_the_heat": 0.07}, "frequency_below_which_heat_is_carried_cm-1": {"50%": 75, "90%": 529}, "percent_of_heat_by_frequency_cm-1": {"0 to 100": 56, "100 to 200": 12, "200 to 300": 10, "300 to 400": 3, "400 to 500": 6, "500 to 600": 9, "over 600": 3}, "percent_of_heat_by_branch": {"1": 15, "2": 19, "3": 15, "4": 3, "5": 4, "6": 1, "7 to 78": 44}, "modes_that_carry_the_most_heat": [{"branch": 3, "at": "q = (1/3, 0, 0)", "equivalent_wavevectors": 2, "frequency_cm-1": 28, "speed_km_per_s": 5.5, "lifetime_ps": 15, "percent_of_heat": 3.5}, {"branch": 3, "at": "q = (1/3, 0, 1/7)", "equivalent_wavevectors": 4, "frequency_cm-1": 65, "speed_km_per_s": 5.8, "lifetime_ps": 2.8, "percent_of_heat": 2.6}, {"branch": 2, "at": "q = (1/3, 1/7, 1/7)", "equivalent_wavevectors": 8, "frequency_cm-1": 49, "speed_km_per_s": 3.1, "lifetime_ps": 4.6, "percent_of_heat": 2.2}, {"branch": 3, "at": "q = (0, 0, 1/7)", "equivalent_wavevectors": 2, "frequency_cm-1": 61, "speed_km_per_s": 6.0, "lifetime_ps": 3.4, "percent_of_heat": 2.1}, {"branch": 2, "at": "q = (1/3, 0, 1/7)", "equivalent_wavevectors": 4, "frequency_cm-1": 36, "speed_km_per_s": 3.5, "lifetime_ps": 5.7, "percent_of_heat": 1.9}, {"branch": 2, "at": "q = (1/3, 0, 0)", "equivalent_wavevectors": 2, "frequency_cm-1": 16, "speed_km_per_s": 3.2, "lifetime_ps": 24, "percent_of_heat": 1.9}, {"branch": 2, "at": "q = (1/3, 1/7, 0)", "equivalent_wavevectors": 4, "frequency_cm-1": 36, "speed_km_per_s": 3.5, "lifetime_ps": 5.5, "percent_of_heat": 1.9}, {"branch": 2, "at": "q = (0, 1/7, 0)", "equivalent_wavevectors": 2, "frequency_cm-1": 33, "speed_km_per_s": 3.7, "lifetime_ps": 7.3, "percent_of_heat": 1.7}], "heat_capacity_weighted_anharmonic_linewidth_percent_of_frequency": 7.3, "cubic_forces_at_classical_thermal_displacements_percent_of_harmonic": 24, "four_phonon_percent_of_heat_carrying_phonons_scattering": 17, "tunnelling_percent_of_conductivity": 42}, "structure": {"cell": {"a": 22.528, "b": 5.487, "c": 5.359}, "sites": [["Sr", "8c", 0.1528, 0.0173, 0], ["Y", "4a", 0, 0, 0.0027], ["Cu", "8c", 0.0729, -0.0006, 0.5035], ["Al", "4b", 0.25, 0.5742, 0.9665], ["O", "4b", 0.25, 0.6476, 0.6407], ["O", "8c", 0.0626, 0.2451, 0.249], ["O", "8c", 0.0659, 0.7459, 0.2578], ["O", "8c", 0.1799, 0.0514, 0.5239]], "relaxed_in": "r²SCAN", "starting_structure": "a calculated one from the Materials Project"}, "ground_state": {"method": "r²SCAN", "program": "dft", "energy_above_hull_meV_per_atom": 7, "magnetic_order": "antiferromagnetic"}, "notes_on_the_results": {"notes": ["The conductivity would be 14% higher without four-phonon scattering, and unchanged in the relaxation-time approximation.", "Our own correction for the longest sound waves, which phono3py's mesh samples poorly, gives 6% of the conductivity.", "The grains' walls are taken to scatter every phonon. The conductivity in grains includes 0.77 W/(m K) of tunnelling, which was calculated again with the walls' scattering added to the modes' widths. The values by axis within one grain include tunnelling.", "Tunnelling isn't calculated again for the mean values without four-phonon scattering and with one isotope of each element, but is held at 0.77 W/(m K).", "By the fitted force constants, the lowest optical mode at Γ is 76 cm⁻¹, moving the atoms mostly along c, with 81% of its kinetic energy on Sr and 13% on Cu; and the lowest mode of the waves that double the cell, at the zone-boundary point q = (0, 0, 1) ≡ (1, 0, 0), is 39 cm⁻¹, moving the atoms mostly along c, with 31% of its kinetic energy on Cu, 27% on Sr, 27% on Y and 16% on O. Under 40 cm⁻¹ the fit can be off by tens of cm⁻¹, and can hide a weak instability. A mode can be low because its atoms are heavy, so these shares needn't show which atom is held most loosely.", "At 600 K its phonons are strongly damped. Heat then also shifts their frequencies, which is left out, and can change the value by a third or more.", "A separate calculation of its harmonic spectrum, by frozen waves, found no imaginary mode at its own wavevectors.", "The remaining notes are on the crystal's structure and ground state.", "Without a U, the gap in r²SCAN of a compound with moments on an open d shell can be several times too narrow."]}, "run_times": {"this_property": ["Drawing of randomly displaced supercells: 2 s on 4 vCPUs (Intel Xeon).", "r²SCAN single point, 74 runs (spin-polarised): from 29 s (78 atoms, 6 k-points) to 4.0 min (130 atoms, 20 k-points) on 16 vCPUs (Intel Xeon), summing to 2.0 h.", "PBEsol+U single point, 2 runs (26 atoms, 25 k-points, spin-polarised): 28 to 45 s each on 4 vCPUs (Intel Xeon).", "PBEsol+U single point (26 atoms, 147 k-points, spin-polarised): 90 s on 16 vCPUs (Intel Xeon).", "PBEsol+U search for the lowest filling of the orbitals (26 atoms, 9 k-points, spin-polarised, light settings): 27 s on 4 vCPUs (Intel Xeon).", "PBEsol+U relaxation (26 atoms, 25 k-points, spin-polarised, 7 steps): 25 s on 16 vCPUs (Intel Xeon).", "PBEsol+U single point with band energies, 3 runs (26 atoms, 147 k-points, spin-polarised): from 71 s (bands at 15 k-points) to 1.9 min (bands at 46 k-points) on 16 vCPUs (Intel Xeon), summing to 4.9 min.", "PBEsol+U DFPT permittivity and Born charges with their ground state (26 atoms, 64 k-points, further k-points of its own for the field's response, spin-polarised): 4.7 min on 16 vCPUs (Intel Xeon).", "phono3py and FourPhonon, phonon Boltzmann transport with three-phonon scattering and randomly sampled four-phonon processes, after a fit of force constants to given forces (26 atoms, 294 three-phonon q-points): 9.3 min on 16 vCPUs (Intel Xeon).", "Together these used 38 vCPU-hours."]}}